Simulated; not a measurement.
{"formula": "K4Rh3IrSe8", "space_group": "R-3m", "property": "Mössbauer parameters", "of": {"nucleus": "193Ir"}, "method": {"name": "r²SCAN", "program": "dft", "known_error": "These runs use's own PAW data, which differ from the ground state's."}, "notes": ["Spin–orbit coupling is left out, which can move the gradients at and beside Ir. In our tests it moved some heavy elements' by next to nothing, and Bi's in Bi₂Se₃ by over half."], "values": {"sites": {"Ir": {"isomer_shift_mm_per_s": -1.05, "quadrupole_splitting_mm_per_s": 1.18, "Vzz_1e21_V_per_m2": 7.62, "asymmetry": 0, "Vzz_axis": "along c"}}}, "structure": {"cell": {"a": 7.717, "c": 21.282}, "sites": [["K", "3a", 0, 0, 0], ["K", "9e", 0.5, 0, 0], ["Rh", "9d", 0.5, 0, 0.5], ["Ir", "3b", 0, 0, 0.5], ["Se", "6c", 0, 0, 0.2237], ["Se", "18h", 0.1665, 0.8335, 0.5567]], "relaxed_in": "r²SCAN", "starting_structure": "a calculated one from the Alexandria database"}, "ground_state": {"method": "r²SCAN", "program": "dft", "energy_above_hull_meV_per_atom": 2, "magnetic_order": "none"}, "notes_on_the_results": {"notes": ["The parameters are for atoms at rest. Velocities are for the γ ray of 73 keV. The splitting has the sign of eQVzz, for the ground level's tabulated quadrupole moment Q of +751 mb (Stone, IAEA, INDC(NDS)-0833, 2021).", "By Löwdin's projections in the DFT code, Ir's d orbitals hold 7.93 electrons, and dxy + dx²−y² − (dxz + dyz)/2 − dz² is −0.13, with z along the axis of Vzz. These counts move charge from anions to cations, so they compare only between sites with like neighbours, and to about 0.03 electron. A positive imbalance makes Vzz more positive, but uneven p orbitals, which aren't counted, often outweigh it.", "The isomer shift is against Ir metal, from the density at the nucleus by a straight line that is fitted to the measured shifts of 7 sites. So few sites make the known error itself unsure, and five of them are complex ions, which we calculated in salts of our own choice.", "The remaining notes are on the crystal's structure and ground state.", "At its size, the gap in r²SCAN is typically 20 to 40% too narrow, by our tests, and can be under half the real one."]}, "run_times": {"this_property": ["r²SCAN single point with electric field gradients (16 atoms, 100 k-points): 44 s on 4 vCPUs (Intel Xeon).", "r²SCAN single point (16 atoms, 100 k-points): 37 s on 4 vCPUs (Intel Xeon).", "Together these used 5.4 vCPU-minutes."]}}